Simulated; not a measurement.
{"formula": "TiWRh6", "space_group": "P4/mmm", "property": "relaxed structure and formation energy", "method": {"name": "r²SCAN", "program": "dft", "known_error": "On alloys and other crystals with few anions or none in our tests, it missed measured formation enthalpies by 0.05 eV per atom and volumes by 1.5% on average. Its competing phases and elements may have used any of our builds. Put on one zero, their energies agreed within 0.13 meV per atom in nine of ten, but about one magnetic run in fifty ended in another state."}, "notes": ["A learned potential took the relaxation's first steps, and DFT finished it. No distortion of lower symmetry was looked for, except any that an order of spins or orbitals brings, so the crystal may be unstable against one.", "The values with spin–orbit coupling rest on a further run, with no atom moved. All the others leave it out.", "The hull is built from a list of measured and predicted phases of these elements, in the same method. Most of those were relaxed by a learned potential and then loosely by DFT, which in a few left the potential's cell as it was.", "In our tests the cohesive energies of 22 transition metals missed by 0.4 eV per atom on average, and a compound carries its elements' errors in proportion.", "The states at the Fermi level are averaged over about 0.1 eV.", "A label such as Rh1 counts that element's sites, in the structure's order.", "The formation energy is relative to ω-Ti (lower in r²SCAN than its usual form), bcc W and fcc Rh."], "structure": {"cell": {"a": 5.406, "c": 3.83}, "sites": [["Ti", "1a", 0, 0, 0], ["W", "1c", 0.5, 0.5, 0], ["Rh", "2f", 0, 0.5, 0], ["Rh", "4k", 0.2521, 0.2521, 0.5]], "relaxed_in": "r²SCAN", "before_relaxation": {"source": "a calculated one from the Alexandria database", "space_group": "P4/mmm", "cell": {"a": 5.457, "c": 3.863}, "sites": [["Ti", "1a", 0, 0, 0], ["W", "1c", 0.5, 0.5, 0], ["Rh", "2f", 0, 0.5, 0], ["Rh", "4k", 0.2523, 0.2523, 0.5]]}}, "values": {"formation_energy_eV_per_atom": -0.5, "energy_above_hull_meV_per_atom": 0, "cohesive_energy_eV_per_atom": 6.16, "band_gap_eV": 0.0, "states_at_fermi_level_per_eV_per_atom": 0.47, "unenhanced_sommerfeld_coefficient_mJ_per_K2_per_mol_of_atoms": 1.11, "density_g_per_cm3": 12.6, "volume_Å3_per_atom": 13.99, "magnetic_order": "none", "formation_energy_with_spin_orbit_eV_per_atom": -0.494, "band_gap_with_spin_orbit_eV": 0.0, "states_at_fermi_level_with_spin_orbit_per_eV_per_atom": 0.47, "dimensions_of_bonding": 3, "is_polar": false, "nearest_neighbours_Å": {"Rh–Rh": 2.68, "W–Rh": 2.69, "Ti–Rh": 2.7}, "neighbours": {"Ti": "12 Rh (4 at 2.70 and 8 at 2.72 Å) [cuboctahedron]", "W": "12 Rh (8 at 2.69 and 4 at 2.70 Å) [cuboctahedron]", "Rh1": "2 Ti at 2.70 Å, 2 W at 2.70 Å and 8 Rh at 2.71 Å [cuboctahedron]", "Rh2": "8 Rh (2 at 2.68, 4 at 2.71 and 2 at 2.73 Å), 2 W at 2.69 Å and 2 Ti at 2.72 Å [cuboctahedron]"}, "shortest_distances_of_other_pairs_Å": {"Ti–W": 3.82, "Ti–Ti": 3.83, "W–W": 3.83}, "lowest_mixture_of_other_formulas": [{"formula": "Ti2WRh9", "space_group": "P4/mmm", "share_of_atoms": 0.75, "formation_energy_eV_per_atom": -0.555, "structure_is_from": "Alexandria"}, {"formula": "WRh3", "space_group": "P6_3/mmc", "share_of_atoms": 0.25, "formation_energy_eV_per_atom": -0.28, "structure_is_from": "the Materials Project"}], "energy_above_that_mixture_meV_per_atom": -14}, "notes_on_the_results": {"notes": ["Another structure of this formula, one from OQMD in space group P-6m2, lies 15 meV per atom above the crystal.", "No lower state came from starting with parallel spins."]}, "run_times": {"relaxation_and_ground_state": ["The learned potential PET-MAD, first guess at the structure, which DFT may not use (8 atoms): 13 s on 4 vCPUs (AMD EPYC).", "r²SCAN single point, 5 runs (8 atoms): from 7 s (300 k-points, light settings) to 14 s (784 k-points) on 4 vCPUs (AMD EPYC), summing to 55 s.", "r²SCAN relaxation (8 atoms, 320 k-points, 5 steps): 15 s on 4 vCPUs (AMD EPYC).", "r²SCAN single point with band energies (8 atoms, 350 k-points, bands at 198 k-points): 17 s on 4 vCPUs (AMD EPYC).", "r²SCAN single point with density of states (8 atoms, 250 k-points, 2,000-point k-mesh for the density of states): 29 s on 4 vCPUs (AMD EPYC).", "r²SCAN+SOC single point with density of states (8 atoms, 250 k-points, 2,000-point k-mesh for the density of states): 22 s on 16 vCPUs (AMD EPYC).", "Together these used 14 vCPU-minutes."]}}